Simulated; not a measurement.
{"formula": "WRu3", "space_group": "P6_3/mmc", "property": "phonon-limited electrical resistivity", "method": {"name": "Harmonic phonons and their coupling to the electrons by linear response in r²SCAN, without spin–orbit coupling, and then the Boltzmann equation, whose result our own script scales to the converged plasma energy", "program": "dft", "known_error": "In our tests it gave 0.35 to 1.6 times the measured resistivities of 37 compounds, and typically 0.85 times."}, "notes": ["Its metals are perfectly ordered here, and a real alloy of them may not be. The resistivity is the ordered model's. Scattering by disorder is left out, and can far outweigh the phonons', so the disordered alloy's may be many times higher.", "The mesh of phonons stands for a supercell 13 Å wide. The electrons' smearing of 0.4 eV, with which the phonons were calculated, can hide a weak charge-density wave. For the sums over the Fermi surface, the phonons and their coupling were interpolated onto a much denser mesh.", "The resistivity that is given without an axis is the inverse of the conductivity's mean over directions, the mean free path is a mean too, and the plasma energy a root mean square.", "Spin–orbit coupling is left out, which may matter with W.", "In our tests on 20 superconductors, λ in r²SCAN was typically 1.5 times the value inferred from experiment."], "caution": "Some of these results are doubtful; see the notes after them.", "values": {"resistivity_300K_microohm_cm": 28, "resistivity_by_axis_300K_microohm_cm": {"a": 37, "c": 19}, "resistivity_rise_300K_percent_per_K": 0.36, "resistivity_77K_microohm_cm": 4.2, "resistivity_of_8nm_wire_along_best_of_three_axes_300K_microohm_cm": 25, "current_weighted_mean_free_path_300K_nm": 3.5, "drude_lifetime_300K_fs": 5.4, "electronic_thermal_conductivity_by_wiedemann_franz_300K_W_per_m_K": 26, "plasma_energy_eV": 5.7, "plasma_energy_by_axis_eV": {"a": 5.0, "c": 6.8}, "root_mean_square_fermi_speed_1e6_m_per_s": 0.39, "states_of_both_spins_at_fermi_level_per_eV_per_atom": 1.12, "electron_phonon_coupling_lambda": 0.87, "transport_electron_phonon_coupling": 0.87, "phonon_energy_below_which_half_of_the_transport_coupling_lies_meV": 18, "phonon_energy_below_which_half_of_the_resistivity_at_77K_lies_meV": 16}, "structure": {"cell": {"a": 5.468, "c": 4.338}, "sites": [["W", "2c", "1/3", "2/3", 0.25], ["Ru", "6h", 0.8333, 0.6666, 0.25]], "relaxed_in": "r²SCAN", "starting_structure": "a calculated one from the Materials Project"}, "ground_state": {"method": "r²SCAN", "program": "dft", "energy_above_hull_meV_per_atom": 0, "magnetic_order": "none"}, "notes_on_the_results": {"notes": ["The density of states is averaged over much less than 0.1 eV, and a mean over that range differs from it.", "In μΩ cm, the resistivity is 1207 times the transport coupling, λ_tr, over the square of the plasma energy in eV, times 0.95 for how fully 300 K excites the phonons, and times 0.91 for the rest: the current favours the states that scatter least, and the bands change within kT of the Fermi level. The rise with temperature and the value at 77 K are by Ziman's formula, which at 77 K lay 10 to 80% above the full Boltzmann equation in our tests.", "The wire is a square one along c, the best of three directions at right angles, whose walls scatter every electron diffusely. Wires in other directions may differ: in our two tests on cubic metals, they gave up to 7% more in NiAl, and about twice as much in ReO₃.", "The mean free path isn't scaled to the converged plasma energy, and its convergence with the mesh for the Fermi surface wasn't checked. With an eighth of the points on the mesh for the Fermi surface, the resistivity comes out 1% lower, and changes by up to 3% along single directions, and the wire's differs by 4%. The full mesh's density of states is within 3% of the converged one. The phonons' own mesh wasn't refined. The phonons were calculated directly at none of the wavevectors that would double the primitive cell, so an instability there could be missed."]}, "run_times": {"this_property": ["r²SCAN single point, 2 runs (8 atoms): 5 s (150 k-points) and 8 s (972 k-points) on 4 vCPUs.", "r²SCAN relaxation (8 atoms, 441 k-points, 3 steps): 6 s on 4 vCPUs (Intel Xeon 6975P-C).", "r²SCAN DFPT electron–phonon coupling with its ground state, Boltzmann resistivity and Eliashberg equations (8 atoms, 9×9×9 k-mesh, 3×3×3 q-mesh, 20×20×20 fine k- and q-mesh): 70 min on 60 vCPUs (AMD EPYC).", "Together these used 70 vCPU-hours."]}}